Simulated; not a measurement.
{"series": "On ScF₃(100) at its fivefold site, Si(CH₃)₃L hands one L to one Sc atom, and leaves with one of the surface's halogen atoms", "what_changes": "the ligand L", "about": "These values are gathered from the members' own records, and the series may have further members that aren't given here. A pair of members is compared in the methods that have both. The methods disagree on it if two put it in opposite orders, each by more than any stated margin, and it's otherwise too close to tell if one is within that margin. Signs are counted likewise. A percentage is null where the mean size is within the margin. Agreement between methods doesn't show that they're right.", "quantities": [{"quantity": "the barrier from the lowest earlier minimum on the surface to the saddle, in eV", "methods_and_checks": ["A model of a step in thermal atomic layer etching. Materials and reagents are varied systematically, so this pair needn't be a known or workable etch. A star marks what is bound to the surface. Each gas is the one written molecule, though some would condense or form dimers, as those of Al and Ga do strongly. Plane-wave PAW DFT on slabs in the DFT code, with no zero-point terms. A learned potential proposed the structures, r²SCAN+rVV10 converged them, and any other method is a single point on those. This sort missed our check against the temperatures at which chlorosilanes begin to exchange Cl for F on fluoride powders, which tests only an order. Over 14 cases, the path's highest point over the free reagent in r²SCAN+rVV10 put 16 of 22 like pairs (73%) in the measured order, where the mark was 75% and chance gives 50%. No other reagent or sort of surface was tested. Si(CH₃)₄, which doesn't react, lay above SiCl₄ on 5 of the 5 fluorides that have both values, where the mark was 5 of 6. No single step's measured barrier was found. RPBE has no dispersion term, so can put a state that dispersion binds, as it does a large adsorbed molecule, far too high. The methods' agreement is therefore also counted without it. A search with twice the effort and another seed led DFT to a highest saddle or a product over 0.1 eV lower in 8 of 28 repeated cases (by up to 1.19 eV), and to another sort of outcome in 3. On bare oxides alone, it found a lower one in 4 of 7. "], "members": [{"member": "CH₃", "note": "F* + Si(CH₃)₄ → CH₃* + SiF(CH₃)₃. Si goes to a terminal F that isn't bonded to that Sc atom. In r²SCAN+rVV10 this path's own products lie 0.6 eV above the saddle. Its own record lists a doubt.", "r²SCAN+rVV10": 1.82, "HSE06-D3(BJ)": 1.97, "rev-vdW-DF2": 1.89, "RPBE": 2.38, "ωB97M-V": 1.81}, {"member": "Cl", "note": "F* + SiCl(CH₃)₃ → Cl* + SiF(CH₃)₃. Si goes to a terminal F that isn't bonded to that Sc atom.", "r²SCAN+rVV10": 0.71, "HSE06-D3(BJ)": 0.81, "rev-vdW-DF2": 0.81, "RPBE": 1.24, "ωB97M-V": 0.65}, {"member": "NMe₂", "note": "F* + Si(CH₃)₃(NMe₂) → NMe₂* + SiF(CH₃)₃. NMe₂ is dimethylamide. Si goes to a terminal F that isn't bonded to that Sc atom. In r²SCAN+rVV10 this path's own products lie 0.6 eV above the saddle. Its own record lists a doubt.", "r²SCAN+rVV10": 1.88, "HSE06-D3(BJ)": 1.95, "rev-vdW-DF2": 1.84, "RPBE": 1.95, "ωB97M-V": 1.94}], "agreement": {"margin": 0.03, "all methods but RPBE": {"on_each_member's_sign": {"agree": 3, "disagree": 0}, "on_each_pair's_order": {"agree": 2, "disagree": 1}}, "all methods": {"on_each_member's_sign": {"agree": 3, "disagree": 0}, "on_each_pair's_order": {"agree": 2, "disagree": 1}}, "HSE06-D3(BJ) against r²SCAN+rVV10": {"on_each_member's_sign": {"agree": 3, "disagree": 0}, "on_each_pair's_order": {"agree": 2, "disagree": 0, "too_close_to_tell": 1}, "mean_difference": 0.107, "mean_absolute_difference_as_percent_of_the_mean_size": 7.3, "mean_absolute_difference_in_changes_between_members_as_percent_of_their_mean_size": 6.8}, "rev-vdW-DF2 against r²SCAN+rVV10": {"on_each_member's_sign": {"agree": 3, "disagree": 0}, "on_each_pair's_order": {"agree": 2, "disagree": 1}, "mean_difference": 0.0433, "mean_absolute_difference_as_percent_of_the_mean_size": 4.8, "mean_absolute_difference_in_changes_between_members_as_percent_of_their_mean_size": 12.0}, "ωB97M-V against r²SCAN+rVV10": {"on_each_member's_sign": {"agree": 3, "disagree": 0}, "on_each_pair's_order": {"agree": 3, "disagree": 0}, "mean_difference": -0.00333, "mean_absolute_difference_as_percent_of_the_mean_size": 2.9, "mean_absolute_difference_in_changes_between_members_as_percent_of_their_mean_size": 10.3}, "RPBE against r²SCAN+rVV10": {"on_each_member's_sign": {"agree": 3, "disagree": 0}, "on_each_pair's_order": {"agree": 2, "disagree": 1}, "mean_difference": 0.387, "mean_absolute_difference_as_percent_of_the_mean_size": 26.3, "mean_absolute_difference_in_changes_between_members_as_percent_of_their_mean_size": 41.9}}}, {"quantity": "the saddle's energy from the gas, in eV", "methods_and_checks": ["A model of a step in thermal atomic layer etching. Materials and reagents are varied systematically, so this pair needn't be a known or workable etch. A star marks what is bound to the surface. Each gas is the one written molecule, though some would condense or form dimers, as those of Al and Ga do strongly. Plane-wave PAW DFT on slabs in the DFT code, with no zero-point terms. A learned potential proposed the structures, r²SCAN+rVV10 converged them, and any other method is a single point on those. This sort missed our check against the temperatures at which chlorosilanes begin to exchange Cl for F on fluoride powders, which tests only an order. Over 14 cases, the path's highest point over the free reagent in r²SCAN+rVV10 put 16 of 22 like pairs (73%) in the measured order, where the mark was 75% and chance gives 50%. No other reagent or sort of surface was tested. Si(CH₃)₄, which doesn't react, lay above SiCl₄ on 5 of the 5 fluorides that have both values, where the mark was 5 of 6. No single step's measured barrier was found. RPBE has no dispersion term, so can put a state that dispersion binds, as it does a large adsorbed molecule, far too high. The methods' agreement is therefore also counted without it. A search with twice the effort and another seed led DFT to a highest saddle or a product over 0.1 eV lower in 8 of 28 repeated cases (by up to 1.19 eV), and to another sort of outcome in 3. On bare oxides alone, it found a lower one in 4 of 7. "], "members": [{"member": "CH₃", "note": "F* + Si(CH₃)₄ → CH₃* + SiF(CH₃)₃. Si goes to a terminal F that isn't bonded to that Sc atom. In r²SCAN+rVV10 this path's own products lie 0.6 eV above the saddle. Its own record lists a doubt.", "r²SCAN+rVV10": 0.97, "HSE06-D3(BJ)": 1.09, "rev-vdW-DF2": 1.2, "RPBE": 2.3, "ωB97M-V": 0.98}, {"member": "Cl", "note": "F* + SiCl(CH₃)₃ → Cl* + SiF(CH₃)₃. Si goes to a terminal F that isn't bonded to that Sc atom.", "r²SCAN+rVV10": -0.38, "HSE06-D3(BJ)": -0.27, "rev-vdW-DF2": -0.08, "RPBE": 1.22, "ωB97M-V": -0.43}, {"member": "NMe₂", "note": "F* + Si(CH₃)₃(NMe₂) → NMe₂* + SiF(CH₃)₃. NMe₂ is dimethylamide. Si goes to a terminal F that isn't bonded to that Sc atom. In r²SCAN+rVV10 this path's own products lie 0.6 eV above the saddle. Its own record lists a doubt.", "r²SCAN+rVV10": 0.1, "HSE06-D3(BJ)": 0.29, "rev-vdW-DF2": 0.44, "RPBE": 2.06, "ωB97M-V": 0.14}], "agreement": {"margin": 0.03, "all methods but RPBE": {"on_each_member's_sign": {"agree": 3, "disagree": 0}, "on_each_pair's_order": {"agree": 3, "disagree": 0}}, "all methods": {"on_each_member's_sign": {"agree": 2, "disagree": 1}, "on_each_pair's_order": {"agree": 3, "disagree": 0}}, "HSE06-D3(BJ) against r²SCAN+rVV10": {"on_each_member's_sign": {"agree": 3, "disagree": 0}, "on_each_pair's_order": {"agree": 3, "disagree": 0}, "mean_difference": 0.14, "mean_absolute_difference_as_percent_of_the_mean_size": 29.0, "mean_absolute_difference_in_changes_between_members_as_percent_of_their_mean_size": 5.9}, "rev-vdW-DF2 against r²SCAN+rVV10": {"on_each_member's_sign": {"agree": 3, "disagree": 0}, "on_each_pair's_order": {"agree": 3, "disagree": 0}, "mean_difference": 0.29, "mean_absolute_difference_as_percent_of_the_mean_size": 60.0, "mean_absolute_difference_in_changes_between_members_as_percent_of_their_mean_size": 8.1}, "ωB97M-V against r²SCAN+rVV10": {"on_each_member's_sign": {"agree": 3, "disagree": 0}, "on_each_pair's_order": {"agree": 3, "disagree": 0}, "mean_difference": 0.0, "mean_absolute_difference_as_percent_of_the_mean_size": 6.9, "mean_absolute_difference_in_changes_between_members_as_percent_of_their_mean_size": 6.7}, "RPBE against r²SCAN+rVV10": {"on_each_member's_sign": {"agree": 2, "disagree": 1}, "on_each_pair's_order": {"agree": 3, "disagree": 0}, "mean_difference": 1.63, "mean_absolute_difference_as_percent_of_the_mean_size": 337.2, "mean_absolute_difference_in_changes_between_members_as_percent_of_their_mean_size": 46.7}}}, {"quantity": "the adsorption energy, in eV", "methods_and_checks": ["A model of a step in thermal atomic layer etching. Materials and reagents are varied systematically, so this pair needn't be a known or workable etch. A star marks what is bound to the surface. Each gas is the one written molecule, though some would condense or form dimers, as those of Al and Ga do strongly. Plane-wave PAW DFT on slabs in the DFT code, with no zero-point terms. A learned potential proposed the structures, r²SCAN+rVV10 converged them, and any other method is a single point on those. This sort missed our check against the temperatures at which chlorosilanes begin to exchange Cl for F on fluoride powders, which tests only an order. Over 14 cases, the path's highest point over the free reagent in r²SCAN+rVV10 put 16 of 22 like pairs (73%) in the measured order, where the mark was 75% and chance gives 50%. No other reagent or sort of surface was tested. Si(CH₃)₄, which doesn't react, lay above SiCl₄ on 5 of the 5 fluorides that have both values, where the mark was 5 of 6. No single step's measured barrier was found. RPBE has no dispersion term, so can put a state that dispersion binds, as it does a large adsorbed molecule, far too high. The methods' agreement is therefore also counted without it. A search with twice the effort and another seed led DFT to a highest saddle or a product over 0.1 eV lower in 8 of 28 repeated cases (by up to 1.19 eV), and to another sort of outcome in 3. On bare oxides alone, it found a lower one in 4 of 7. "], "members": [{"member": "CH₃", "note": "F* + Si(CH₃)₄ → CH₃* + SiF(CH₃)₃. Its own record lists a doubt.", "r²SCAN+rVV10": -0.85, "HSE06-D3(BJ)": -0.87, "rev-vdW-DF2": -0.69, "RPBE": -0.08, "ωB97M-V": -0.84}, {"member": "Cl", "note": "F* + SiCl(CH₃)₃ → Cl* + SiF(CH₃)₃.", "r²SCAN+rVV10": -1.09, "HSE06-D3(BJ)": -1.07, "rev-vdW-DF2": -0.89, "RPBE": -0.03, "ωB97M-V": -1.09}, {"member": "NMe₂", "note": "F* + Si(CH₃)₃(NMe₂) → NMe₂* + SiF(CH₃)₃. NMe₂ is dimethylamide. Its own record lists a doubt.", "r²SCAN+rVV10": -1.77, "HSE06-D3(BJ)": -1.66, "rev-vdW-DF2": -1.4, "RPBE": 0.11, "ωB97M-V": -1.8}], "agreement": {"margin": 0.03, "all methods but RPBE": {"on_each_member's_sign": {"agree": 3, "disagree": 0}, "on_each_pair's_order": {"agree": 3, "disagree": 0}}, "all methods": {"on_each_member's_sign": {"agree": 1, "disagree": 1, "too_close_to_tell": 1}, "on_each_pair's_order": {"agree": 0, "disagree": 3}}, "HSE06-D3(BJ) against r²SCAN+rVV10": {"on_each_member's_sign": {"agree": 3, "disagree": 0}, "on_each_pair's_order": {"agree": 3, "disagree": 0}, "mean_difference": 0.0367, "mean_absolute_difference_as_percent_of_the_mean_size": 4.0, "mean_absolute_difference_in_changes_between_members_as_percent_of_their_mean_size": 14.1}, "rev-vdW-DF2 against r²SCAN+rVV10": {"on_each_member's_sign": {"agree": 3, "disagree": 0}, "on_each_pair's_order": {"agree": 3, "disagree": 0}, "mean_difference": 0.243, "mean_absolute_difference_as_percent_of_the_mean_size": 19.7, "mean_absolute_difference_in_changes_between_members_as_percent_of_their_mean_size": 22.8}, "ωB97M-V against r²SCAN+rVV10": {"on_each_member's_sign": {"agree": 3, "disagree": 0}, "on_each_pair's_order": {"agree": 3, "disagree": 0}, "mean_difference": -0.00667, "mean_absolute_difference_as_percent_of_the_mean_size": 1.1, "mean_absolute_difference_in_changes_between_members_as_percent_of_their_mean_size": 4.3}, "RPBE against r²SCAN+rVV10": {"on_each_member's_sign": {"agree": 1, "disagree": 1, "too_close_to_tell": 1}, "on_each_pair's_order": {"agree": 0, "disagree": 3}, "mean_difference": 1.24, "mean_absolute_difference_as_percent_of_the_mean_size": 100.0, "mean_absolute_difference_in_changes_between_members_as_percent_of_their_mean_size": 120.7}}}, {"quantity": "the reaction energy, in eV", "methods_and_checks": ["A model of a step in thermal atomic layer etching. Materials and reagents are varied systematically, so this pair needn't be a known or workable etch. A star marks what is bound to the surface. Each gas is the one written molecule, though some would condense or form dimers, as those of Al and Ga do strongly. Plane-wave PAW DFT on slabs in the DFT code, with no zero-point terms. A learned potential proposed the structures, r²SCAN+rVV10 converged them, and any other method is a single point on those. This sort missed our check against the temperatures at which chlorosilanes begin to exchange Cl for F on fluoride powders, which tests only an order. Over 14 cases, the path's highest point over the free reagent in r²SCAN+rVV10 put 16 of 22 like pairs (73%) in the measured order, where the mark was 75% and chance gives 50%. No other reagent or sort of surface was tested. Si(CH₃)₄, which doesn't react, lay above SiCl₄ on 5 of the 5 fluorides that have both values, where the mark was 5 of 6. No single step's measured barrier was found. RPBE has no dispersion term, so can put a state that dispersion binds, as it does a large adsorbed molecule, far too high. The methods' agreement is therefore also counted without it. A search with twice the effort and another seed led DFT to a highest saddle or a product over 0.1 eV lower in 8 of 28 repeated cases (by up to 1.19 eV), and to another sort of outcome in 3. On bare oxides alone, it found a lower one in 4 of 7. "], "members": [{"member": "CH₃", "note": "F* + Si(CH₃)₄ → CH₃* + SiF(CH₃)₃. The surface after is in the lowest form that was found with the ligand on that atom, and not the path's own. r²SCAN+rVV10 chose that product, and in RPBE the path's own is lower. Its own record lists a doubt.", "r²SCAN+rVV10": 1.1, "rev-vdW-DF2": 1.34, "RPBE": 1.92, "HSE06-D3(BJ)": 1.41, "ωB97M-V": 1.1}, {"member": "Cl", "note": "F* + SiCl(CH₃)₃ → Cl* + SiF(CH₃)₃.", "r²SCAN+rVV10": -0.35, "HSE06-D3(BJ)": -0.26, "rev-vdW-DF2": -0.23, "RPBE": -0.02, "ωB97M-V": -0.39}, {"member": "NMe₂", "note": "F* + Si(CH₃)₃(NMe₂) → NMe₂* + SiF(CH₃)₃. NMe₂ is dimethylamide. The surface after is in the lowest form that was found with the ligand on that atom, and not the path's own. Its own record lists a doubt.", "r²SCAN+rVV10": -0.01, "rev-vdW-DF2": 0.14, "RPBE": 0.54, "HSE06-D3(BJ)": 0.14, "ωB97M-V": -0.01}], "agreement": {"margin": 0.03, "all methods but RPBE": {"on_each_member's_sign": {"agree": 2, "disagree": 0, "too_close_to_tell": 1}, "on_each_pair's_order": {"agree": 3, "disagree": 0}}, "all methods": {"on_each_member's_sign": {"agree": 1, "disagree": 0, "too_close_to_tell": 2}, "on_each_pair's_order": {"agree": 3, "disagree": 0}}, "rev-vdW-DF2 against r²SCAN+rVV10": {"on_each_member's_sign": {"agree": 2, "disagree": 0, "too_close_to_tell": 1}, "on_each_pair's_order": {"agree": 3, "disagree": 0}, "mean_difference": 0.17, "mean_absolute_difference_as_percent_of_the_mean_size": 34.9, "mean_absolute_difference_in_changes_between_members_as_percent_of_their_mean_size": 8.3}, "HSE06-D3(BJ) against r²SCAN+rVV10": {"on_each_member's_sign": {"agree": 2, "disagree": 0, "too_close_to_tell": 1}, "on_each_pair's_order": {"agree": 3, "disagree": 0}, "mean_difference": 0.183, "mean_absolute_difference_as_percent_of_the_mean_size": 37.7, "mean_absolute_difference_in_changes_between_members_as_percent_of_their_mean_size": 15.2}, "ωB97M-V against r²SCAN+rVV10": {"on_each_member's_sign": {"agree": 2, "disagree": 0, "too_close_to_tell": 1}, "on_each_pair's_order": {"agree": 3, "disagree": 0}, "mean_difference": -0.0133, "mean_absolute_difference_as_percent_of_the_mean_size": 2.7, "mean_absolute_difference_in_changes_between_members_as_percent_of_their_mean_size": 2.8}, "RPBE against r²SCAN+rVV10": {"on_each_member's_sign": {"agree": 1, "disagree": 0, "too_close_to_tell": 2}, "on_each_pair's_order": {"agree": 3, "disagree": 0}, "mean_difference": 0.567, "mean_absolute_difference_as_percent_of_the_mean_size": 116.4, "mean_absolute_difference_in_changes_between_members_as_percent_of_their_mean_size": 33.8}}}]}